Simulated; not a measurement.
{"formula": "Rh2(SeO3)3", "space_group": "P6_3/m", "property": "orbital make-up of the electronic states", "method": {"name": "r²SCAN, with Löwdin's projections of the states", "program": "our DFT code", "known_error": "In our tests on 61 crystals, our DFT code and VASP agreed within 0.05 eV on a centre and 1 point on a share nine times in ten, but another choice of orbitals often changes a share by 10 to 60% of itself, and typically moves a centre by 0.1 eV, or by 0.3 for an early metal's d and 0.7 for a metal's p."}, "notes": ["Our DFT code projects the states on free atoms' orbitals, made orthogonal by Löwdin's method, and our own script averages over energy, so counts and shares are approximate.", "A shell's centre is the mean energy of the middle 80% of its filled states, over all its element's atoms, and its marks are the means around their 10% and 90% points. Its count includes its share of the bonds, so a formally empty shell has one too.", "What a shell has below the lowest energy that is counted, as in the 2s bands of N, O and F, is left out, so its count can be short.", "Energies are from the valence-band top, and states are counted down to −12 eV. A shell may have gaps between its marks, so its centre is a mean and needn't be a level. Weight in a distant band can pull a mark far out, and the centre too.", "The shares of the highest filled and the lowest empty state are means over any states that are degenerate with them. Those within 0.3 eV can differ, since a flatter band nearby can outweigh that state.", "The rest of the states lies in shells that aren't named, such as most elements' outer s, or in no orbital, as between the atoms. Most metals' empty p shells aren't projected on, so their neighbours' counts and shares take in part of that weight.", "These states are calculated without spin–orbit coupling, which would split Se 4p.", "The remaining notes are on the crystal's structure and ground state.", "In our tests on compounds of Rh, Ir, Pd, Pt or Au with oxygen or a halogen, the gap in r²SCAN was typically 30 to 50% narrower than HSE06's, which may itself be too wide."], "structure": {"cell": {"a": 7.854, "c": 7.482}, "sites": [["Rh", "4f", "1/3", "2/3", 0.0632], ["Se", "6h", 0.3135, 0.0411, 0.25], ["O", "6h", 0.11, 0.5366, 0.25], ["O", "12i", 0.1823, 0.7701, 0.569]], "relaxed_in": "r²SCAN", "starting_structure": "a calculated one from the Open Quantum Materials Database"}, "values": {"filled_shells": {"Rh 4d": {"electrons_per_atom": 7.2, "centre_eV": -2.06, "lower_mark_eV": -6.4, "upper_mark_eV": -0.2}, "Se 4p": {"electrons_per_atom": 2.1, "centre_eV": -5.78, "lower_mark_eV": -7.7, "upper_mark_eV": -1.9}, "O 2p": {"electrons_per_atom": 4.7, "centre_eV": -4.05, "lower_mark_eV": -7.4, "upper_mark_eV": -1.5}}, "shares_within_0.3_eV_of_the_valence_band_top_percent": {"Rh 4d": 65, "O 2p": 30, "Se 4p": 3, "the rest": 3}, "shares_within_0.3_eV_of_the_conduction_band_bottom_percent": {"Rh 4d": 55, "O 2p": 23, "Se 4p": 10, "the rest": 11}, "shares_of_the_highest_filled_state_percent": {"Rh 4d": 72, "O 2p": 26, "the rest": 1}, "shares_of_the_lowest_empty_state_percent": {"Rh 4d": 53, "O 2p": 22, "Se 4p": 14, "the rest": 11}}, "ground_state": {"method": "r²SCAN", "program": "our DFT code", "energy_above_hull_meV_per_atom": 13, "magnetic_order": "none"}, "run_times": {"this_property": ["Our DFT code, r²SCAN single point with density of states (28 atoms, 4×4×4 k-mesh, 8×8×8 k-mesh for the density of states): 36 s on 16 vCPUs (AMD EPYC)."]}}